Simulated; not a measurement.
{"formula": "Sc3IrGa3Sn2", "space_group": "P-62m", "property": "Mössbauer parameters", "of": {"nucleus": "193Ir"}, "method": {"name": "r²SCAN", "program": "dft", "known_error": "These runs use's own PAW data, which differ from the ground state's."}, "notes": ["Spin–orbit coupling is left out, which can move the gradients at and beside Ir and Sn. In our tests it moved some heavy elements' by next to nothing, and Bi's in Bi₂Se₃ by over half."], "values": {"sites": {"Ir": {"isomer_shift_mm_per_s": 0.7, "quadrupole_splitting_mm_per_s": 0.42, "Vzz_1e21_V_per_m2": 2.71, "asymmetry": 0, "Vzz_axis": "along c"}}}, "structure": {"cell": {"a": 7.01, "c": 4.134}, "sites": [["Sc", "3f", 0.3863, 0, 0], ["Ir", "1a", 0, 0, 0], ["Ga", "3g", 0.772, 0, 0.5], ["Sn", "2d", "1/3", "2/3", 0.5]], "relaxed_in": "r²SCAN", "starting_structure": "a calculated one from the Alexandria database"}, "ground_state": {"method": "r²SCAN", "program": "dft", "energy_above_hull_meV_per_atom": 28, "magnetic_order": "none"}, "notes_on_the_results": {"notes": ["The parameters are for atoms at rest. Velocities are for the γ ray of 73 keV. The splitting has the sign of eQVzz, for the ground level's tabulated quadrupole moment Q of +751 mb (Stone, IAEA, INDC(NDS)-0833, 2021).", "By Löwdin's projections in the DFT code, Ir's d orbitals hold 8.05 electrons, and dxy + dx²−y² − (dxz + dyz)/2 − dz² is +0.15, with z along the axis of Vzz. These counts move charge from anions to cations, so they compare only between sites with like neighbours, and to about 0.03 electron. A positive imbalance makes Vzz more positive, but uneven p orbitals, which aren't counted, often outweigh it.", "The isomer shift is against Ir metal, from the density at the nucleus by a straight line that is fitted to the measured shifts of 7 sites. So few sites make the known error itself unsure, and five of them are complex ions, which we calculated in salts of our own choice."]}, "run_times": {"this_property": ["r²SCAN single point with electric field gradients (9 atoms, 2,880 k-points): 2.3 min on 4 vCPUs (Intel Xeon).", "r²SCAN single point with electric field gradients on a coarser k-mesh as a check (9 atoms, 1,215 k-points): 24 s on 4 vCPUs (Intel Xeon).", "r²SCAN single point (9 atoms, 588 k-points): 29 s on 4 vCPUs (AMD EPYC).", "Together these used 13 vCPU-minutes."]}}